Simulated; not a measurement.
{"formula": "Na4LiCe3Se8", "space_group": "R-3m", "property": "a calculation that gave no result", "of": {"calculation": "the phonons' Boltzmann equation", "settings": {"functional": "r2SCAN", "temperature": 300, "grain": 100}}, "method": {"name": "the phonons' Boltzmann equation, for the crystal as relaxed in r²SCAN+rVV10", "program": "dft"}, "notes": ["The remaining notes are on the crystal's structure and ground state.", "r²SCAN leaves the 4f electron of trivalent Ce at the Fermi level, which can make an insulator a metal. A partly filled 4f shell has several states in r²SCAN, and a calculation can end in one that is up to 0.1 eV per atom above the lowest.", "r²SCAN+rVV10 can give a metal moments that are too large, or that the real one lacks, and can choose the wrong order."], "caution": "The crystal's structure or ground state is in some doubt; see the notes after the results.", "structure": {"cell": {"a": 8.367, "c": 20.356}, "sites": [["Na", "3a", 0, 0, 0], ["Na", "9e", 0.5, 0, 0], ["Li", "3b", 0, 0, 0.5], ["Ce", "9d", 0.5, 0, 0.5], ["Se", "6c", 0, 0, 0.2471], ["Se", "18h", 0.1649, 0.8351, 0.09]], "relaxed_in": "r²SCAN+rVV10", "starting_structure": "a calculated one from the Alexandria database"}, "ground_state": {"method": "r²SCAN+rVV10", "program": "dft", "energy_above_hull_meV_per_atom": 23, "magnetic_order": "ferromagnetic", "kind_of_order_is_decided_in_this_method": false}, "notes_on_the_results": {"notes": ["The conductivity isn't settled, since in 2 of the first 2 pairs of displaced supercells the electrons settled with other magnetic moments than the crystal's at rest. The supercells have other k-points and another smearing than the ground state, which can change a metal's moments too.", "The remaining notes are on the crystal's structure and ground state.", "The magnetic order is undecided, since the lowest states are too close to rank with confidence.", "The ground state's Fermi level lies less than 0.1 eV above a gap of about 0.6 eV, with 1 electron between them for every 16 atoms, and less than 0.1 eV below a gap of about 0.4 eV, with 2 holes between them for every 16 atoms."]}, "run_times": {"this_calculation": ["Drawing of randomly displaced supercells: 1 s on 4 vCPUs (AMD EPYC).", "r²SCAN+rVV10 single point, 4 runs (18 k-points, spin-polarised): from 75 s (48 atoms) to 13 min (80 atoms) on 16 vCPUs, summing to 28 min.", "Together these used 7.4 vCPU-hours."]}}